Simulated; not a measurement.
{"formula": "CsHgCdF6", "space_group": "C2/m", "property": "refractive index and optical absorption", "method": {"name": "r²SCAN by independent particles, moved to HSE06's gap, without excitons, local fields, phonons or spin–orbit coupling", "program": "dft", "known_error": "We have no test on magnets, and in our tests on 54 other crystals with direct gaps over 1.2 eV, it missed the refractive index measured below the gap by 3% on average."}, "notes": ["The onsets share the error of HSE06's gap. We have no test on such magnets, and in our tests on 44 magnetic insulators of 3d metals HSE06 missed the measured gap by 0.7 eV on average.", "The remaining notes are on the crystal's structure and ground state.", "r²SCAN can choose the wrong magnetic order, or give one to a crystal that really has none."], "caution": "Some of these results are doubtful; see the notes after them.", "values": {"refractive_index_at_long_wavelengths": 1.78, "electronic_permittivity": 3.2, "refractive_index_at_589_nm": 1.88, "refractive_index_at_589_nm_by_polarisation": {"at 6° from a": 2.07, "along b": 1.61, "nearly perpendicular to the ab plane": 1.96}, "birefringence_at_long_wavelengths": 0.431, "birefringence_at_589_nm": 0.464, "abbe_number": null, "onset_of_direct_absorption_at_1_per_μm_eV": 1.93, "onset_above_band_gap_eV": 0.02, "onset_of_direct_absorption_at_10_per_μm_eV": 1.98, "direct_absorption_at_589_nm_per_μm": 30, "efficiency_of_an_ideal_solar_cell_0.5_μm_thick_by_direct_absorption_percent": 23.5}, "structure": {"cell": {"a": 12.897, "b": 8.027, "c": 7.875, "beta": 124.8}, "sites": [["Cs", "4i", 0.3586, 0, 0.6245], ["Hg", "4e", 0.25, 0.25, 0], ["Cd", "2a", 0, 0, 0], ["Cd", "2c", 0, 0, 0.5], ["F", "4i", 0.0781, 0, 0.3218], ["F", "4i", 0.2037, 0, 0.1074], ["F", "8j", 0.0823, 0.2972, 0.9627], ["F", "8j", 0.1514, 0.1937, 0.6788]], "relaxed_in": "r²SCAN", "starting_structure": "a calculated one from the Alexandria database"}, "ground_state": {"method": "r²SCAN", "program": "dft", "energy_above_hull_meV_per_atom": 42, "magnetic_order": "antiferromagnetic"}, "notes_on_the_results": {"notes": ["Every transition is moved up by 1.15 eV, which makes the least direct gap 1.92 eV, as in HSE06. That is also its band gap, to within 0.02 eV.", "The transition across r²SCAN's least direct gap is forbidden or nearly so: its Kane energy 2|p|²/m is under 0.01 eV. No transition at that point up to 3.0 eV higher has a mean Kane energy of 1 eV. But absorption is strong just above that gap, so the transition across the least direct gap doesn't describe the edge.", "The polarisations' onsets lie close together: their spread, from where one reaches 1 per μm to where all do, is 0.03 eV.", "Up to 9 eV, the mean ε₂, smoothed by 0.1 eV, has peaks of 4.3 at 2.1 eV, 1.5 at 3.9 eV and 2.8 at 4.6 eV.", "Light of 589 nm lies above the direct gap, so the index there is the real part of a complex one, which we haven't tested and which can change fast with the wavelength. The mean index doesn't rise from 656 nm to 486, where it is 2.34 and 1.49, so it has no Abbe number.", "The mean indices, the absorption, its onsets and the efficiency are from n and k averaged over the three principal polarisations, whose permittivities are the eigenvalues of the complex tensor. The electronic permittivity is the mean of those eigenvalues in the static limit, and so needn't be the mean index squared. At 589 nm the three polarisations have indices of 1.61, 1.95 and 2.08, and coefficients 4πk/λ of 4.2, 10 and 75 per μm. Where the polarisations differ much, a real film or powder can be far from their mean, depending on its grains' size and orientation. Strong transitions at lower photon energies push at least one polarisation's ε₁ near or below zero there. Local fields and those transitions' lifetimes would move and weaken that resonance, so the values at this wavelength are only rough.", "Sunlight (AM1.5G) offers 16.7 mA/cm² above the band gap of 1.91 eV, of which a film 500 nm thick on a mirror, with no reflection at its front, absorbs 15.8. With only the radiative loss of a perfect absorber with that gap, a film's efficiency would be 23.5%. That is as uncertain as the absorption near the edge.", "The shift exceeds the gap that it corrects, so the strength of the absorption near the edge is uncertain. Where that absorption is strong, the index is uncertain too, even at long wavelengths. In a magnet one shift for all transitions is crude, and those within an ion's own shell, which colour many such crystals, are missing. If p, d or f levels of Hg form a band edge, spin–orbit coupling mixes them, which can brighten a weak or forbidden transition, though not one that parity forbids.", "The remaining notes are on the crystal's structure and ground state.", "The crystal's relaxation began in space group Imma with 18 atoms in the primitive cell, and didn't keep that symmetry.", "At its size, the gap in r²SCAN is typically 20 to 40% too narrow, by our tests, and can be under half the real one."]}, "run_times": {"this_property": ["HSE06 single point with band energies (36 atoms, 15 k-points, bands at 5 k-points, spin-polarised): 56 s on 32 vCPUs (Intel Xeon).", "r²SCAN single point with independent-particle optics (36 atoms, 192 k-points, 313 bands, k·p interpolation between the k-points, spin-polarised): 6.4 min on 16 vCPUs (Intel Xeon).", "r²SCAN single point with independent-particle optics (36 atoms, 192 k-points, 1 k-point for the optics, 49 empty bands, spin-polarised): 3.3 min on 16 vCPUs (Intel Xeon).", "Together these used 3.1 vCPU-hours."]}}